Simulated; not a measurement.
{"material": "amorphous Sb₂₀Ag₁₅As₁₅Se₅₀", "nominal_atomic_percent": {"Ag": 15.0, "As": 15.0, "Sb": 20.0, "Se": 50.0}, "how_its_cells_were_made": "The learned potential PET-MAD-S 1.6 cooled 6 melts of about 100 atoms (starting temperature 1000 to 1200 K) at 8.2 to 9.5 K/ps, under 1 GPa and with its pressure corrected to DFT's, to 45% of their starting temperature, and then to 300 K in a few ps. VASP, in r²SCAN+rVV10 without spin, then relaxed each glass's atoms and volume at 0 K. The melts were cooled under a load, which was chosen to bring six trial glasses near their measured densities. So fast a quench leaves more disorder than a real glass has, and the composition may really crystallise or unmix.", "cell": "Number 4 of 6. One cell's values scatter about the glass's.", "atoms_in_the_cell": {"Ag": 15, "As": 15, "Sb": 20, "Se": 50}, "structure": {"method": "A learned potential's quench, last relaxed in r²SCAN+rVV10 by our DFT code.", "cubic_cell_side_angstrom": 13.891, "positions_angstrom": {"Ag": [[3.42, 8.4, 7.92], [13.24, 4.97, 1.05], [1.87, 1.58, 2.53], [9.71, 1.55, 6.03], [2.38, 7.94, 3.75], [9.56, 5.82, 8.58], [12.8, 11.98, 12.74], [12.71, 11.55, 5.64], [5.74, 11.75, 10.58], [6.92, 8.14, 5.8], [7.43, 9.6, 8.54], [0.58, 8.3, 6.95], [10.39, 9.75, 9.26], [6.67, 0.97, 5.72], [8.92, 4.52, 12.48]], "As": [[9.48, 11.58, 6.23], [10.35, 9.31, 5.43], [3.99, 1.42, 12.18], [7.88, 4.44, 6.94], [0.93, 11.11, 9.14], [0.93, 0.27, 5.87], [7.56, 0.32, 12.83], [11.58, 13.61, 8.2], [7.95, 2.76, 1.8], [0.91, 12.71, 11.06], [13.69, 1.87, 12.74], [1.23, 5.07, 6.76], [2.77, 11.86, 12.45], [10.53, 5.22, 4.4], [6.73, 2.89, 8.42]], "Sb": [[0.07, 6.86, 2.83], [4.88, 4.63, 4.85], [1.31, 11.36, 1.83], [8.02, 9.23, 11.85], [0.28, 8.81, 10.66], [5.02, 11.03, 3.27], [9.92, 2.34, 10.27], [11.75, 2.45, 2.35], [7.39, 9.25, 1.63], [2.33, 4.95, 12.18], [6.06, 11.5, 7.09], [2.42, 0.81, 10.0], [5.62, 5.4, 0.92], [6.02, 1.11, 2.67], [11.18, 10.95, 2.58], [4.18, 8.48, 11.42], [12.52, 5.27, 10.68], [2.91, 2.13, 5.63], [2.32, 11.78, 6.2], [11.36, 8.01, 13.42]], "Se": [[7.74, 6.95, 0.34], [13.6, 1.08, 7.71], [8.38, 11.36, 10.41], [4.18, 2.86, 2.31], [2.41, 13.33, 0.44], [9.34, 8.21, 7.39], [4.72, 9.74, 5.58], [6.43, 7.74, 10.28], [6.1, 13.36, 0.65], [7.54, 4.52, 9.94], [12.54, 6.63, 4.91], [12.83, 7.61, 8.79], [11.49, 0.21, 10.53], [1.13, 3.13, 0.42], [0.77, 10.06, 5.05], [11.8, 9.87, 11.59], [2.78, 3.52, 7.85], [12.4, 11.36, 8.36], [2.72, 6.69, 10.08], [10.6, 4.87, 2.03], [5.97, 5.93, 6.94], [12.95, 9.06, 1.64], [5.43, 6.57, 3.24], [13.82, 0.32, 3.71], [7.27, 2.68, 13.36], [11.74, 3.33, 12.64], [2.87, 6.75, 6.06], [12.35, 12.79, 1.23], [1.21, 3.87, 4.64], [11.32, 3.73, 8.62], [4.45, 3.66, 11.42], [6.1, 10.28, 13.18], [10.79, 13.06, 4.9], [9.57, 1.02, 1.91], [0.73, 2.67, 10.64], [11.54, 3.03, 4.93], [1.32, 10.13, 13.3], [5.91, 0.48, 10.99], [7.29, 3.33, 4.78], [9.32, 10.72, 0.72], [10.24, 6.39, 11.27], [3.41, 9.56, 1.94], [8.84, 8.2, 3.92], [7.5, 12.21, 5.03], [3.74, 10.39, 9.53], [8.45, 1.11, 8.27], [4.84, 13.74, 7.27], [13.57, 6.77, 12.87], [3.48, 6.59, 0.07], [3.2, 12.83, 3.86]]}}, "density": {"method": "The volume that VASP's r²SCAN+rVV10 gave after the learned potential's quench.", "known_error": "It was about 4% under the measured density in 32 chalcogenide glasses and films.", "g_per_cm3": 5.65}, "thermal_conductivity": {"method": "Calculated by the harmonic theory of Allen and Feldman, in r²SCAN+rVV10 without spin, by our plane-wave PAW DFT code. That relaxed the cell's atoms again at its volume, to 0.003 eV/Å, and found its force constants by perturbation theory, at 420 eV and Γ. They were interpolated to 4×4×4 wavevectors, with the long-ranged forces of the Born charges. A mode's diffusivity sums its couplings to the others by the heat flux, and we gave that sum's delta function a Gaussian's standard deviation of 0.34 meV, which is four spacings of the lower half of the modes. The modes have Bose–Einstein statistics, and the structure is frozen at every temperature. Anharmonicity, the long free paths of sound waves, any electrons' heat and a film's interfaces are left out.", "known_error": "It usually reads low, and it failed its check on changes. For about 35 chalcogenide glasses and films at room temperature, it gave a median of about 0.75 of the measured value, and 0.6 to 1.15 for eight in ten. Most bulk selenides read about 0.7, as did Ge₂Sb₂Te₅, the best-measured film, while one laboratory's films and two Te-rich glasses mostly read high. It followed the changes among bulk Ge–Ga–Se glasses, but among like tellurides it did worse than assuming none. Other temperatures are unchecked, and many such glasses soften or crystallise below 600 K.", "at_300_k_w_per_m_k": 0.179, "along_x_y_and_z_at_300_k_w_per_m_k": [0.176, 0.184, 0.178], "by_temperature_w_per_m_k": {"100 K": 0.162, "150 K": 0.172, "200 K": 0.176, "250 K": 0.178, "300 K": 0.179, "400 K": 0.18, "500 K": 0.181, "600 K": 0.181}}, "dielectric_response": {"method": "Perturbation theory in r²SCAN+rVV10 by our DFT code, on one shifted k-point, with the ions' part from the harmonic modes at Γ. One soft mode can dominate that part in a cell.", "known_error": "These weren't checked against measurements, and defect levels in a quenched cell's gap can inflate them. In 99 chalcogenide cells the electronic constant was a median 6% above that of a method in VASP, and the static one 9%. In this cell, the program warned that the k-points may be too few for this response.", "electronic_dielectric_constant": 12.0, "static_dielectric_constant": 33.8, "mean_born_charges_e": {"Ag": 1.05, "As": 1.17, "Sb": 3.28, "Se": -1.98}}, "run_times": ["r²SCAN+rVV10 relaxation, perturbation theory with a field and Allen–Feldman sums in our DFT code (100 atoms): 3,031 s on 16 vCPUs (AMD EPYC)."]}